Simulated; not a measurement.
{"material": "amorphous SiO₂/largely crystalline HfO₂ with an oxide layer of Pa, at 3.6×10¹⁴ cations/cm²", "family": "thinner and thicker dipole layers between amorphous silica and largely crystalline hafnia", "design": {"dopant": "Pa", "codopant": null, "share": 50, "cations": 4}, "added_cations_1e14_per_cm2": {"Pa": 3.63}, "method": "Learned potentials made this structure. NEP89 quenched the two films, and PET-MAD relaxed them, and then, with every mass set to 25 u, melted the middle of the stack at 5000 K, held it at 3200 K for 4.5 ps, cooled it to 1400 K in 9 ps and then to 100 K, and relaxed it. r²SCAN at 500 eV (PAW, Γ point, dipole correction) then relaxed it for up to 12 steps, towards 0.12 eV/Å. Atoms tagged 0 stayed where the potentials put them, and those tagged 2 moved as one body. The undoped stacks' and crystalline oxides' values were calculated beforehand in the DFT code, with the same PAW files. A threshold shift is the vacuum step of a blank, which is the same stack with a layer of HfO₂, less this stack's. The blank's layer has as many cations as this one. What HSE06 adds to the blank is taken from a blank with eight. No cell was tested for whether bonds still join the silica to the hafnia.", "check_against_measurements": "At this dose the method failed its check. With La, Al and Y, mean shifts from the blank were 0.165 V off, where predicting no shift gives 0.166, though the three came out in the measured order. From the stack with no layer, which wasn't the check's zero, they were 0.05 V off. The measured values were interpolated or scaled from other doses, and the other elements and quantities are unchecked at this one. No measured shift was compared for Pa.", "limits": "There is no silicon channel, gate metal or fixed charge, and the layer was put at the interface by hand. The potentials have no explicit long-range electrostatics. PET-MAD's energies favour large dipoles more than r²SCAN's do, so it probably exaggerates differences between layers. The slab's free faces can set its gap. The melt's height is fixed by an assumed volume for each oxide, which the added thickness mostly repeats.", "note": "This is one small glass. Its step scatters from glass to glass by 0.6 to 1.2 V, depending on the layer, so only the mean of many is a prediction. A state's shares are as the DFT code divides it among the atoms, and another division would give other shares.", "zero_of_the_shifts": "The blank only adds HfO₂ to HfO₂, which should shift nothing, yet its vacuum step lies 0.21 ± 0.05 V from that of the stack with no layer, for an unknown cause. So the zero of these shifts is unsure by about that much, and those from the blank were mostly more negative than the measured ones.", "threshold_shift_of_all_cells_V": {"mean": -0.233, "standard_error": 0.067, "cells": 126, "mean_from_the_stack_with_no_layer": -0.027}, "r2SCAN": {"vacuum_step_hafnia_less_silica_eV": -1.165, "slab_gap_eV": 2.629, "highest_filled_state_shares": {"O": 0.95, "Si": 0.0, "Hf": 0.04, "Pa": 0.01}, "lowest_empty_state_shares": {"O": 0.12, "Si": 0.0, "Hf": 0.0, "Pa": 0.87}, "threshold_shift_V": 0.48, "largest_force_left_eV_per_angstrom": 0.077, "dopants": {"Pa": {"effective_coordination_number": 5.44, "oxygen_bond_angstrom": 2.194, "share_of_its_oxygens_on_Si": 0.37, "share_of_its_oxygens_on_Hf": 0.58}}, "Si_O_Si_bridges": 40, "oxygens_on_one_Si": 16, "O_O_bonds": 0}, "structure_from_the_learned_potentials": {"cell_angstrom": [10.5, 10.5, 28.0], "elements": "O O O Si O Si Si Si O O O O O O Si O Si Si O O O O O O Si O Si O O Si Si Si O Si O O O Si Si O O O O O O O O Si O O O Si O Si O O O O O O Si O Si O Si O Si O Si O Si O O O O O O O Hf O O O O O O Hf Hf Hf O Hf O Hf O O Hf O O O O O O O O O O Hf O O Hf O O O O Hf O Hf Hf O O O O Hf O Hf O O Hf O O O Hf Hf O O Hf Hf Hf Hf O Hf Hf O O Hf O O O O O O Pa O Pa Pa Pa O O O", "tags": "10100011111111100111100011000101010111110011101110101110000000100111000011211211212212221111122212121121122211221111222221211221111121222221222111111111111111", "positions_angstrom": [[5.326, 7.477, 11.269], [4.009, 0.845, 5.696], [2.269, 0.263, 12.879], [4.506, 9.771, 5.811], [3.148, 3.468, 6.163], [2.521, 4.906, 6.759], [3.387, 4.952, 9.702], [9.009, 2.968, 9.14], [4.468, 9.862, 12.143], [9.316, 4.153, 11.661], [7.385, 1.26, 11.499], [1.796, 8.206, 14.849], [1.106, 3.174, 12.572], [8.408, 6.104, 12.786], [9.997, 0.582, 17.705], [4.399, 2.02, 8.056], [7.486, 9.611, 6.002], [3.906, 2.062, 9.666], [2.755, 1.67, 15.242], [3.102, 0.748, 10.265], [6.953, 9.202, 12.225], [7.993, 0.663, 5.861], [10.472, 0.589, 6.245], [8.596, 8.468, 5.588], [5.643, 9.066, 11.355], [7.37, 5.924, 10.457], [9.773, 7.464, 6.144], [3.448, 8.718, 5.099], [9.188, 4.302, 8.273], [2.977, 10.216, 11.531], [3.411, 1.947, 6.758], [7.94, 5.017, 11.719], [0.634, 7.739, 5.254], [9.355, 9.61, 14.689], [2.069, 1.305, 7.416], [6.847, 6.858, 14.605], [2.509, 6.059, 10.467], [8.357, 7.032, 14.081], [10.297, 2.856, 11.665], [7.553, 3.156, 9.785], [2.666, 6.396, 6.051], [0.243, 10.16, 8.641], [9.035, 9.274, 10.192], [2.991, 3.392, 9.944], [9.852, 1.464, 12.448], [9.349, 5.873, 6.071], [5.772, 9.7, 9.835], [1.641, 7.301, 11.066], [0.47, 7.63, 10.018], [8.902, 1.745, 8.139], [5.193, 2.258, 10.607], [9.834, 4.478, 6.784], [4.944, 5.181, 10.08], [6.685, 2.621, 11.038], [10.289, 2.558, 10.069], [1.863, 9.152, 6.94], [10.144, 7.732, 7.72], [6.03, 9.548, 5.229], [9.42, 3.087, 5.979], [0.948, 4.583, 6.933], [9.185, 1.55, 6.539], [3.348, 5.159, 8.117], [5.878, 6.491, 10.097], [7.209, 9.273, 7.565], [2.166, 7.961, 5.825], [8.367, 0.358, 17.818], [10.157, 8.697, 9.12], [6.791, 3.888, 12.088], [1.078, 0.036, 7.301], [4.611, 9.432, 7.408], [5.838, 8.989, 8.363], [5.655, 7.423, 8.751], [0.363, 3.972, 15.074], [8.248, 0.261, 14.265], [1.673, 4.473, 22.848], [6.631, 2.038, 16.55], [8.761, 5.825, 17.68], [4.112, 0.964, 22.898], [8.538, 10.259, 11.87], [8.347, 8.063, 18.726], [1.708, 2.726, 20.892], [10.18, 1.672, 16.501], [1.672, 0.973, 22.845], [6.925, 7.967, 22.849], [6.045, 0.901, 19.31], [5.55, 4.467, 21.375], [0.301, 4.469, 21.373], [8.218, 6.216, 22.473], [0.5, 4.658, 19.257], [6.619, 2.683, 18.592], [6.055, 9.521, 17.166], [2.138, 6.194, 18.718], [5.986, 6.585, 17.114], [4.115, 4.466, 22.899], [5.549, 0.965, 21.376], [9.362, 0.968, 22.901], [1.088, 6.793, 12.494], [1.71, 9.717, 20.891], [8.707, 8.99, 16.031], [9.365, 4.468, 22.898], [0.236, 0.879, 19.134], [0.539, 7.805, 19.106], [9.681, 2.72, 21.083], [5.162, 0.556, 15.021], [5.157, 4.124, 15.225], [8.216, 9.715, 22.474], [9.686, 9.721, 21.085], [4.433, 2.715, 21.085], [7.098, 9.649, 18.877], [4.542, 8.203, 15.278], [6.96, 6.218, 20.889], [9.684, 6.218, 21.079], [3.111, 9.637, 16.969], [6.976, 0.225, 15.867], [5.796, 7.989, 19.249], [5.062, 6.104, 15.336], [8.215, 2.718, 22.476], [4.434, 9.714, 21.083], [6.961, 9.712, 20.892], [6.924, 4.47, 22.845], [1.674, 7.966, 22.842], [4.627, 2.415, 15.906], [1.711, 6.214, 20.886], [9.831, 7.636, 17.394], [9.592, 6.671, 15.127], [4.435, 6.215, 21.082], [0.299, 0.971, 21.375], [2.96, 0.822, 19.123], [0.293, 10.324, 14.613], [6.142, 4.528, 19.203], [1.91, 9.736, 18.761], [2.787, 2.814, 18.964], [9.366, 7.966, 22.895], [8.539, 3.144, 18.268], [0.302, 7.967, 21.37], [5.553, 7.965, 21.376], [2.966, 6.215, 22.471], [2.964, 2.717, 22.474], [4.114, 7.965, 22.899], [7.082, 6.281, 18.718], [2.966, 9.714, 22.473], [6.958, 2.716, 20.892], [6.922, 0.966, 22.845], [4.478, 8.095, 17.521], [1.678, 3.202, 17.399], [4.542, 2.712, 17.842], [0.296, 9.672, 17.357], [2.431, 8.738, 11.129], [0.829, 6.162, 17.011], [3.492, 6.432, 16.985], [10.216, 4.022, 17.402], [3.097, 8.04, 19.017], [3.204, 9.742, 14.807], [1.281, 6.145, 14.537], [0.78, 1.956, 14.389], [3.216, 5.789, 14.303], [3.249, 4.698, 19.314], [9.076, 8.509, 13.493]]}, "structure_after_r2SCAN": {"cell_angstrom": [10.5, 10.5, 28.0], "elements": "O O O Si O Si Si Si O O O O O O Si O Si Si O O O O O O Si O Si O O Si Si Si O Si O O O Si Si O O O O O O O O Si O O O Si O Si O O O O O O Si O Si O Si O Si O Si O Si O O O O O O O Hf O O O O O O Hf Hf Hf O Hf O Hf O O Hf O O O O O O O O O O Hf O O Hf O O O O Hf O Hf Hf O O O O Hf O Hf O O Hf O O O Hf Hf O O Hf Hf Hf Hf O Hf Hf O O Hf O O O O O O Pa O Pa Pa Pa O O O", "tags": "10100011111111100111100011000101010111110011101110101110000000100111000011211211212212221111122212121121122211221111222221211221111121222221222111111111111111", "positions_angstrom": [[5.414, 7.518, 11.297], [4.009, 0.845, 5.696], [2.394, 0.509, 12.786], [4.506, 9.771, 5.811], [3.148, 3.468, 6.163], [2.521, 4.906, 6.759], [3.419, 5.01, 9.704], [9.013, 2.972, 9.122], [4.49, 9.885, 12.136], [9.402, 4.229, 11.469], [7.428, 1.387, 11.558], [2.152, 8.514, 14.669], [1.24, 3.313, 12.364], [8.641, 6.223, 12.636], [10.28, 0.911, 17.532], [4.399, 2.02, 8.056], [7.486, 9.611, 6.002], [3.96, 2.14, 9.659], [3.041, 1.905, 15.052], [3.182, 0.8, 10.194], [7.01, 9.323, 12.226], [7.993, 0.663, 5.861], [10.472, 0.589, 6.245], [8.596, 8.468, 5.588], [5.708, 9.112, 11.354], [7.428, 6.004, 10.39], [9.773, 7.464, 6.144], [3.448, 8.718, 5.099], [9.188, 4.302, 8.273], [3.025, 10.315, 11.469], [3.411, 1.947, 6.758], [8.062, 5.127, 11.629], [0.634, 7.739, 5.254], [9.599, 9.803, 14.544], [2.069, 1.305, 7.416], [7.201, 7.077, 14.481], [2.566, 6.165, 10.427], [8.697, 7.193, 13.904], [10.398, 2.947, 11.533], [7.553, 3.176, 9.746], [2.666, 6.396, 6.051], [0.243, 10.16, 8.641], [9.018, 9.306, 10.17], [3.024, 3.45, 9.961], [9.985, 1.61, 12.395], [9.349, 5.873, 6.071], [5.793, 9.721, 9.828], [1.691, 7.396, 11.035], [0.47, 7.665, 10.033], [8.902, 1.745, 8.139], [5.226, 2.35, 10.635], [9.834, 4.478, 6.784], [4.975, 5.222, 10.094], [6.725, 2.727, 11.049], [10.347, 2.551, 9.971], [1.863, 9.152, 6.94], [10.144, 7.732, 7.72], [6.03, 9.548, 5.229], [9.42, 3.087, 5.979], [0.948, 4.583, 6.933], [9.185, 1.55, 6.539], [3.348, 5.159, 8.117], [5.911, 6.527, 10.099], [7.209, 9.273, 7.565], [2.166, 7.961, 5.825], [8.651, 0.652, 17.614], [10.142, 8.707, 9.116], [6.908, 4.021, 12.063], [1.078, 0.036, 7.301], [4.611, 9.432, 7.408], [5.838, 8.989, 8.363], [5.655, 7.423, 8.751], [0.838, 4.214, 14.939], [8.441, 0.398, 14.106], [1.961, 4.824, 22.686], [6.9, 2.361, 16.382], [9.03, 6.15, 17.536], [4.4, 1.315, 22.736], [8.596, 10.372, 11.83], [8.624, 8.396, 18.596], [1.996, 3.077, 20.73], [10.46, 2.01, 16.324], [1.96, 1.324, 22.683], [7.212, 8.318, 22.687], [6.352, 1.246, 19.143], [5.837, 4.818, 21.213], [0.589, 4.82, 21.211], [8.505, 6.567, 22.311], [0.749, 5.002, 19.078], [6.911, 3.024, 18.43], [6.327, 9.843, 17.02], [2.416, 6.523, 18.572], [6.225, 6.875, 16.975], [4.402, 4.817, 22.737], [5.837, 1.316, 21.214], [9.65, 1.32, 22.739], [1.237, 6.922, 12.505], [1.998, 10.068, 20.729], [9.012, 9.176, 15.898], [9.653, 4.819, 22.736], [0.506, 1.242, 18.956], [0.83, 8.148, 18.96], [9.968, 3.072, 20.921], [5.452, 0.859, 14.859], [5.402, 4.423, 15.094], [8.504, 10.066, 22.312], [9.974, 10.072, 20.923], [4.72, 3.066, 20.923], [7.376, 9.982, 18.726], [4.897, 8.521, 15.131], [7.247, 6.569, 20.728], [9.972, 6.569, 20.917], [3.407, 9.945, 16.795], [7.236, 0.534, 15.731], [6.078, 8.328, 19.083], [5.39, 6.415, 15.15], [8.502, 3.069, 22.314], [4.722, 10.066, 20.921], [7.248, 10.063, 20.73], [7.212, 4.821, 22.684], [1.962, 8.317, 22.68], [4.899, 2.71, 15.762], [1.998, 6.565, 20.724], [10.098, 7.944, 17.297], [9.947, 6.854, 14.919], [4.722, 6.566, 20.92], [0.586, 1.322, 21.213], [3.263, 1.141, 18.965], [0.489, 10.59, 14.505], [6.445, 4.864, 19.042], [2.212, 10.066, 18.592], [3.107, 3.139, 18.839], [9.654, 8.317, 22.733], [8.841, 3.44, 18.1], [0.589, 8.318, 21.208], [5.84, 8.316, 21.214], [3.253, 6.566, 22.309], [3.252, 3.068, 22.312], [4.402, 8.316, 22.737], [7.36, 6.618, 18.568], [3.253, 10.065, 22.311], [7.246, 3.067, 20.731], [7.209, 1.317, 22.684], [4.757, 8.397, 17.36], [1.942, 3.476, 17.322], [4.83, 3.049, 17.69], [0.577, 10.0, 17.213], [2.428, 8.868, 11.061], [1.094, 6.462, 16.875], [3.701, 6.766, 16.773], [10.505, 4.328, 17.247], [3.386, 8.364, 18.863], [3.56, 10.036, 14.649], [1.701, 6.434, 14.531], [1.072, 2.182, 14.196], [3.623, 6.161, 14.059], [3.541, 5.046, 19.154], [9.325, 8.707, 13.324]]}, "run_times": ["melt and quench of 2 cells with the learned potential PET-MAD, 64 runs (158 atoms): 2,570 to 5,644 s each on 4 vCPUs (AMD EPYC, Intel Xeon).", "r²SCAN relaxation, 128 runs (158 atoms): 248 to 4,506 s each on 16 vCPUs (AMD EPYC, Intel Xeon).", "HSE06 single point, 4 runs (158 atoms): 393 to 903 s each on 16 vCPUs (AMD EPYC, Intel Xeon)."]}